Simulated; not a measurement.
{"formula": "Ra2B5O9I", "space_group": "Pnn2", "property": "point defect", "of": {"defect": "O vacancy", "site": ["O", "4c", 0.2326, 0.3, 0.0496]}, "method": {"name": "r²SCAN supercell at one k-point, searched from several starting structures in PBEsol, corrected for its size, and set against HSE06's band edges", "program": "VASP 6.6.1, with our DFT code for the band edges and the permittivity, and pydefect 0.10.1 for the correction", "known_error": "Seven anion vacancies' levels were 0.6 eV from measured ones on average; formation energies were 0.5 eV off for Schottky and Frenkel pairs, nearly all in halides, and a like calculation of neutral oxygen vacancies was 0.8 eV off."}, "notes": ["The remaining notes are on the crystal's structure and ground state.", "Nearly all the compounds of Ra from which the hull is built are copies of like elements' compounds, so a missing competing phase is likelier than usual.", "The gap in r²SCAN is typically 20 to 30% too narrow, by our tests.", "With spin–orbit coupling a gap in r²SCAN is usually too narrow, so it needn't be nearer the real one than the gap without."], "caution": "Some of these results are doubtful; see the notes after them.", "values": {"host_band_gap_eV": 5.35, "stable_charges": [2, 0], "further_charges_may_be_stable": true, "transition_levels": [{"charges": "+2/0", "above_valence_band_eV": 3.13, "below_conduction_band_eV": 2.21}], "formation_energy_with_fermi_level_at_valence_band_top_eV": {"+2": -3.82, "+1": -0.59, "0": 2.44}, "formation_energy_with_fermi_level_in_mid_gap_eV": 1.52, "growth_for_these_energies": {"favours_the_defect": "most", "chemical_potentials_from_elements_at_0_K_eV": {"O": -4.32}, "in_equilibrium_with": ["the phases into which the crystal would decompose, in its place", "solid Ra₂B₁₀O₁₇ (structure by analogy)", "solid RaB₂O₄ (structure by analogy)", "solid B₆O from the Materials Project"]}, "opposite_growth": {"chemical_potentials_from_elements_at_0_K_eV": {"O": -2.64}, "in_equilibrium_with": ["the phases into which the crystal would decompose, in its place", "I₂ gas at 1000 K and 1 bar", "solid RaI₂ (structure by analogy)", "solid Ra₂B₁₀O₁₇ (structure by analogy)", "solid RaB₂O₄ (structure by analogy)"], "adds_to_formation_energy_eV": 1.68}, "capture_of_a_carrier": {"charge_before": 0, "captures": "hole", "zero_phonon_line_eV": 3.04, "relaxation_energy_eV": 2.36, "mean_phonon_energy_meV": 83, "huang_rhys_factor": null, "classical_barrier_to_nonradiative_capture_eV": 0.05, "emission_peak_if_radiative_eV": null, "emission_width_at_300_K_eV": null}}, "structure": {"cell": {"a": 12.027, "b": 11.881, "c": 6.745}, "sites": [["Ra", "4c", 0.0218, 0.2125, 0], ["Ra", "4c", 0.2235, 0.5451, 0.1549], ["B", "4c", 0.0477, 0.7324, 0.4697], ["B", "4c", 0.1763, 0.2963, 0.5], ["B", "4c", 0.216, 0.7156, 0.6782], ["B", "4c", 0.232, 0.8121, 0.3431], ["B", "4c", 0.2571, 0.9851, 0.1334], ["O", "4c", 0.062, 0.2763, 0.418], ["O", "4c", 0.0923, 0.7193, 0.654], ["O", "4c", 0.1212, 0.7542, 0.3134], ["O", "4c", 0.1851, 0.2625, 0.7092], ["O", "4c", 0.1997, 0.4193, 0.4837], ["O", "4c", 0.2168, 0.9342, 0.3009], ["O", "4c", 0.2417, 0.7301, 0.8853], ["O", "4c", 0.2432, 0.0989, 0.0977], ["O", "4c", 0.2326, 0.3, 0.0496], ["I", "2a", 0, 0, 0.6393], ["I", "2b", 0, 0.5, -0.1325]], "relaxed_in": "r²SCAN", "starting_structure": "a guess, made by putting other elements into a known structure and scaling its cell"}, "ground_state": {"method": "r²SCAN", "program": "our DFT code", "energy_above_hull_meV_per_atom": 8, "magnetic_order": "none"}, "notes_on_the_results": {"notes": ["Charges from +2 to 0 were calculated, in a supercell of 136 atoms whose images lie 13.5 Å apart. There, at one mean-value k-point, away from Γ, VASP relaxed nine defect structures with PBEsol, and then, with r²SCAN, the best at each charge that the defect held. A relaxation stops, often at its first step in the second functional, once it is predicted to gain under 4 meV more in the first or 8 meV in the second, and that gain is counted. One that runs out of steps may have up to 50 meV left. The size correction (after Kumagai and Oba) uses a static permittivity of 6.8 to 7.4 by axis. Of three sites it is on the one that is lowest at a charge of +2, by 0.36 and 0.79 eV in PBEsol. Its other charges were started only there, and on another site its levels may differ. Of the nine sites that O has, only three were calculated.", "Aligned by the mean electrostatic potential, HSE06's valence-band top lies 0.50 eV below r²SCAN's, and its conduction-band bottom 0.17 eV above r²SCAN's, whose gap is 4.68 eV with the supercell's settings. These values leave out spin–orbit coupling, which narrows the ground state's gap by 0.15 eV. Unless it is said below, a deep level stays put while those edges move, so its depth changes by that edge's shift.", "The level (+2/0) takes more than one electron at once, but there the charge +1 lies 0.09 eV higher, so near that a negative U isn't shown.", "At a charge of +2, its 2 nearest B (at first 1.46 Å away) move about 0.5 Å outwards. At a charge of 0, its 2 nearest B (at first 1.46 Å away) move about 0.2 Å inwards.", "These energies put the crystal 8 meV per atom above its competing phases of other formulas, which is within the functional's error, so it is taken as level with them, which narrows the chemical potentials' range or fixes them.", "At a charge of 0 the defect can capture a hole from the valence-band top, which frees 3.04 eV. The atoms then move, by 5.6 amu^½ Å in mass-weighted distance, and give 2.36 eV to phonons, so the emission peaks at 0.68 eV. Of that relaxation, 0.29 eV is the correction for the cell's size, mostly for the ions' polarisation beyond it. The motion and its forces are only those within the cell. By the forces that set off that motion, the phonons' mean energy is 83 meV, and so the Huang–Rhys factor is 28. That makes the band 1.04 eV wide at half its height in the cold, and 1.08 eV at 300 K. The two states' parabolas cross 0.05 eV up, which is the classical barrier to capture without light. Any error in HSE06's gap passes into these energies. This capture is at the level (+1/0), 3.04 eV above the valence-band top and 2.31 eV below the conduction-band bottom. That isn't among the levels above, since the state at a charge of +1 misses being stable by 0.09 eV where it comes nearest. In that state, with one unpaired electron and 47% of the atoms' spin on one B, its 2 nearest B (at first 1.46 Å away) move by 0.1 to 0.3 Å outwards. Stiff modes rule the phonons' mean energy, and far softer ones the atoms' motion, so that Huang–Rhys factor can't be trusted. By these energies so much of what the capture frees goes to phonons that it would hardly give light, so its peak and width are only for information. The hole is taken from its band's edge, though by this method it first traps itself in this crystal, by 0.87 eV, which would lower the zero-phonon line by as much. In our tests in GaN, this method's emission peaks were 0.15 to 0.9 eV too low.", "No run was made at a negative charge, since the search stops where PBEsol shows no level of the defect's own for more electrons, so such a state isn't ruled out.", "I₂ and O₂ are taken as no richer than at 1000 K and 1 bar, and all else is at 0 K. With the Fermi level less than 1.91 eV above the valence-band top its energy is below zero, so it would form until it had pushed the Fermi level back.", "HSE06 often makes so wide a gap too narrow, by a few tenths of an eV or, in the widest, by over 2 eV, so levels may lie further from one edge or both than is given, and one just inside the true gap may be missed. The edges' error also passes into the formation energies of charged states, and of those with a shallow or localised carrier.", "The remaining notes are on the crystal's structure and ground state.", "The crystal's relaxation moved far from the starting structure.", "The ground state's band edges weren't searched for again with spin–orbit coupling, so its gap with that may be too wide."]}, "run_times": {"this_property": ["Our DFT code, r²SCAN single point (68 atoms, 12 k-points): 42 s on 16 vCPUs (Intel Xeon).", "Our DFT code, HSE06 single point with band energies (68 atoms, 4 k-points, bands at 1 k-point): 6.4 min on 32 vCPUs (Intel Xeon).", "Our DFT code, r²SCAN single point with band energies (68 atoms, 45 k-points, bands at 4 k-points): 2.2 min on 16 vCPUs (Intel Xeon).", "Our DFT code, r²SCAN DFPT Γ-point phonons, permittivity and Born charges with their ground state (68 atoms, 12 k-points, 96-point k-mesh for the field's response in a reduced basis): 90 min on 32 vCPUs (Intel Xeon).", "pydefect, finite-size charge corrections, 10 runs: 2 to 4 s each on 4 vCPUs, summing to 25 s.", "Its runs, timed or not, include those on the perfect crystal, and any on an element, but not those behind its hull of competing phases."]}}